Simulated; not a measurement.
{"case": "Ga in place of Ge or Si at the interface of CoSi₂(001) on Si₀.₅Ge₀.₅(001)", "method": "The results below are calculated by density functional theory, and not measured. Each follows the name of its functional. The learned potential PET-MAD relaxed 292 starting structures. From its lowest and displacements of the best, r²SCAN in our DFT code (PAW, 500 eV, Gaussian smearing of 0.1 eV) relaxed 22 to 0.02 eV/Å on a shifted 3×3 k-mesh, and gave the listed sites' values on 5×5. The slab has a dipole correction. Its two ends are held, at the distance that PET-MAD's relaxation or else the clean cell gave, unless r²SCAN's stress across it was over 0.3 GPa and so reset that. HSE06, also in our DFT code, ran on the whole cell at r²SCAN's structures. Its value is its difference from r²SCAN on 3×3, added to r²SCAN's. Taking that on 2×2 instead moves the energies and shifts that are given by up to 0.08 eV. For 5 of HSE06's sites our DFT code warned that a state with a gap or unpaired electrons might lie lower, which wasn't pursued. Band edges are the bulk crystal's in the same functional, placed in the cell by the potential at its atoms. For the lower density, only each region's lowest site, and any undistorted rival of a distorted one, were relaxed again by r²SCAN in a wider cell, with spin where they had it and values on 3×3. The meshes leave a change of under about 0.03 eV between the densities unresolved. A site has spin only where a moment is given. Nothing has spin–orbit coupling.", "check_against_measurements": "This method failed its check against measurements: r²SCAN missed 14 segregation and partition energies at silicides and germanides by 0.46 eV (root mean square), against 0.28 eV for guessing zero, though nearly all of those rest on one study each and about half weren't at equilibrium. Its shifts at the lowest site missed 22 measured changes in the effective barrier, mostly at unknown densities of dopant, by 0.26 eV, against 0.29 eV for guessing no change, and had the right sign for only 11 of the 15 that were 0.1 eV or more. No measurement tested the segregation energy from the semiconductor's interior, which site is lowest, the barriers themselves, or any value in HSE06 or at the lower density.", "numerical_checks": "In 24 cases at contacts, r²SCAN single points in VASP came within 0.08 eV of our DFT code's for one segregation energy each and any shift, and a finer k-mesh moved those by up to 0.04 eV. A longer search found no lower site for that energy but for a form of Se in Si that only a dense sheet can take. A slab thinner by a fifth moved four dopants' energies at one contact by up to 0.07 eV from the semiconductor's interior and 0.13 eV from the metal's.", "limits": "This is one ordered interface at 0 K, with one dopant atom in each cell. It has no steps, dislocations, vacancies, clusters or second phases, which can dominate a real sample, and nothing tests whether so much of the dopant would dissolve.", "interface": "Calculated figures here are r²SCAN's, unless another method is named. CoSi₂ (fluorite type, space group Fm-3m, with a = 5.32 Å before straining) is laid with its (001) face on Si₀.₅Ge₀.₅(001), and its [1 0 0] direction along the semiconductor's [1 0 0]. The semiconductor has r²SCAN's own lattice, and the contact is strained to fit it, by +4.4% both along that direction and across it. That leaves it under a mean tension of 6.9 GPa, which a relaxed film lacks. That stress lowers a dopant's energy inside the contact by about 0.21 eV for each 5 Å³ that it adds, and does the opposite for one that shrinks the crystal. The SiGe is an ordered stand-in for the random alloy, in which every atom has two Si and two Ge neighbours. The Si₀.₅Ge₀.₅ ends in a plane of 2 Si and 2 Ge. The next plane has 2 Si, and the one over it 8 Si. At the interface, 2 Si lie off the contact's own sites, and are counted with it. The bonds from the semiconductor to the contact, up to 1.2 times the sum of the covalent radii, are 4 Si–Si of 2.29 to 2.39 Å and 4 Ge–Si of 2.34 to 2.42 Å. The slab has 29 Å of the semiconductor under 14 Å of the contact. The contact's far face is held on the strained crystal's sites, and is bare. Hydrogen closes every bond of the semiconductor's far face. The learned potential PET-MAD searched over where each crystal ends and how the two lie, with single atoms of Co and Si added or removed, and r²SCAN relaxed 10 of its lowest structures. The lowest of those was taken. Short anneals with that potential then found no lower arrangement of the same atoms. The search may have missed a lower structure, and kept only abrupt ones, so any mixing or further reaction of the two crystals is left out. The structure wasn't compared with a measured one.", "definitions": "The segregation energy is that of the cell with Ga on the lowest site found at the interface, less that with it on the lowest found in one side's interior, both in place of Ge or Si. It is negative where the dopant prefers the interface, which reaches from about 3.9 Å under the boundary to 3.8 Å over it. The boundary is the height at which Si₀.₅Ge₀.₅, below, meets CoSi₂. The energies in sites count from that lowest site at the interface. Every cell is neutral and has one dopant, so in an interior too the dopants form a sheet. Its carriers can pass to the other side, 1 to 2 nm away, so that reference isn't a bulk crystal's at a set Fermi level. The shift is the doped cell's barrier for electrons less the clean cell's, from the electrostatic potential at the deep atoms of each side, so that it includes any band bending in the first 1 to 2 nm. The barrier for holes changes by as much the other way. A barrier lies between the Fermi level and a band edge of bulk Si₀.₅Ge₀.₅, and is negative where the Fermi level is in that band. Ga was also tried in place of Co or as an interstitial, with DFT only where the potential put that near the lowest. Sites that replace different atoms are compared at the chemical potentials that the crystals Si, Ge and CoSi₂ set.", "warnings": ["In r²SCAN the fit leaves CoSi₂ under a mean tension of 6.9 GPa, which can move a misfitting dopant's energy there by tenths of an eV from a relaxed film's.", "Some of these results are doubtful; see the notes after them."], "dopant_density_in_1e14_per_cm2": 1.62, "segregation_energy_eV": {"from the interior of Si₀.₅Ge₀.₅": {"r2SCAN": -0.45, "HSE06": -0.56}, "from the interior of CoSi₂": {"r2SCAN": -0.6, "HSE06": -0.55}}, "electron_barrier_shift_eV": {"r2SCAN": 0.11, "HSE06": 0.16}, "lowest_site_at_the_interface": {"relaxed_in": "r2SCAN", "place": "the second atomic layer of CoSi₂", "sort": "in place of Si", "height_over_the_boundary_A": 1.8, "neighbours": "1 Ge at 2.45 Å, 2 Co at 2.50 Å and 4 Si at 2.52 to 2.68 Å", "replaces_atom": 85}, "partition_energy_eV": {"inside CoSi₂ less inside Si₀.₅Ge₀.₅": {"r2SCAN": 0.14, "HSE06": -0.01}}, "barriers_eV": {"r2SCAN": {"clean": {"for electrons": 0.4, "for holes": 0.2}, "doped": {"for electrons": 0.51, "for holes": 0.09}}, "HSE06": {"clean": {"for electrons": 0.59, "for holes": 0.34}, "doped": {"for electrons": 0.75, "for holes": 0.18}}}, "at_a_lower_density_in_r2SCAN": {"dopant_density_in_1e14_per_cm2": 0.81, "segregation_energy_eV": {"from the interior of Si₀.₅Ge₀.₅": -0.36, "from the interior of CoSi₂": -0.62}, "electron_barrier_shift_eV": 0.07, "neighbours_at_the_interface": "1 Ge at 2.45 Å, 2 Co at 2.51 Å and 4 Si at 2.52 to 2.68 Å"}, "over_all_sorts_of_site_in_r2SCAN": {"lowest_sort": {"at the interface": "in place of Si", "inside Si₀.₅Ge₀.₅": "in place of Si", "inside CoSi₂": "in place of Co"}, "segregation_energy_eV": {"from the interior of Si₀.₅Ge₀.₅": -0.45, "from the interior of CoSi₂": -0.37}, "electron_barrier_shift_eV": 0.11}, "sites": [{"relaxed_in": "r2SCAN", "place": "the interior of Si₀.₅Ge₀.₅", "sort": "in place of Ge", "height_over_the_boundary_A": -15.7, "neighbours": "2 Si at 2.38 Å and 2 Ge at 2.42 Å", "replaces_atom": 46, "counts_as_the_interface": false, "energy_eV": {"r2SCAN": 0.48}, "raises_the_upper_ends_levels_against_the_lowers_by_eV": {"r2SCAN": -0.36}}, {"relaxed_in": "r2SCAN", "place": "the interior of Si₀.₅Ge₀.₅", "sort": "in place of Si", "height_over_the_boundary_A": -15.7, "neighbours": "2 Si at 2.38 to 2.39 Å and 2 Ge at 2.41 Å", "replaces_atom": 44, "counts_as_the_interface": false, "energy_eV": {"r2SCAN": 0.45, "HSE06": 0.56}, "raises_the_upper_ends_levels_against_the_lowers_by_eV": {"r2SCAN": -0.34}}, {"relaxed_in": "r2SCAN", "place": "the seventh atomic layer of Si₀.₅Ge₀.₅", "sort": "in place of Si", "height_over_the_boundary_A": -8.8, "neighbours": "2 Si at 2.38 to 2.39 Å and 2 Ge at 2.41 to 2.42 Å", "replaces_atom": 55, "counts_as_the_interface": false, "energy_eV": {"r2SCAN": 0.41}, "raises_the_upper_ends_levels_against_the_lowers_by_eV": {"r2SCAN": -0.28}}, {"relaxed_in": "r2SCAN", "place": "the third atomic layer of Si₀.₅Ge₀.₅", "sort": "in place of Si", "height_over_the_boundary_A": -3.2, "neighbours": "2 Si at 2.36 to 2.39 Å and 2 Ge at 2.42 to 2.43 Å", "replaces_atom": 79, "counts_as_the_interface": true, "energy_eV": {"r2SCAN": 0.29, "HSE06": 0.36}, "electron_barrier_shift_eV": {"r2SCAN": 0.28, "HSE06": 0.41}}, {"relaxed_in": "r2SCAN", "place": "the second atomic layer of Si₀.₅Ge₀.₅", "sort": "in place of Si", "height_over_the_boundary_A": -1.8, "neighbours": "2 Si at 2.37 to 2.38 Å and 2 Ge at 2.42 to 2.43 Å", "replaces_atom": 80, "counts_as_the_interface": true, "energy_eV": {"r2SCAN": 0.16}, "electron_barrier_shift_eV": {"r2SCAN": 0.27}}, {"relaxed_in": "r2SCAN", "place": "the second atomic layer of Si₀.₅Ge₀.₅", "sort": "in place of Ge", "height_over_the_boundary_A": -1.8, "neighbours": "2 Si at 2.38 to 2.39 Å and 2 Ge at 2.42 Å", "replaces_atom": 82, "counts_as_the_interface": true, "energy_eV": {"r2SCAN": 0.15}, "electron_barrier_shift_eV": {"r2SCAN": 0.28}}, {"relaxed_in": "r2SCAN", "place": "the first atomic layer of Si₀.₅Ge₀.₅", "sort": "in place of Ge", "height_over_the_boundary_A": -0.5, "neighbours": "3 Si at 2.36 to 2.42 Å and 1 Ge at 2.40 Å", "replaces_atom": 84, "counts_as_the_interface": true, "energy_eV": {"r2SCAN": 0.26}, "electron_barrier_shift_eV": {"r2SCAN": 0.22}}, {"relaxed_in": "r2SCAN", "place": "the second atomic layer of CoSi₂", "sort": "in place of Si", "height_over_the_boundary_A": 1.8, "neighbours": "5 Si at 2.41 to 2.72 Å and 2 Co at 2.53 to 2.54 Å", "replaces_atom": 93, "counts_as_the_interface": true, "energy_eV": {"r2SCAN": 0.02, "HSE06": 0.02}, "electron_barrier_shift_eV": {"r2SCAN": 0.09, "HSE06": 0.14}}, {"relaxed_in": "r2SCAN", "place": "the second atomic layer of CoSi₂", "sort": "in place of Si", "height_over_the_boundary_A": 1.8, "neighbours": "1 Ge at 2.45 Å, 2 Co at 2.50 Å and 4 Si at 2.52 to 2.68 Å", "replaces_atom": 85, "counts_as_the_interface": true, "energy_eV": {"r2SCAN": 0.0, "HSE06": 0.0}, "electron_barrier_shift_eV": {"r2SCAN": 0.11, "HSE06": 0.16}}, {"relaxed_in": "r2SCAN", "place": "the interior of CoSi₂", "sort": "in place of Co", "height_over_the_boundary_A": 8.3, "neighbours": "8 Si at 2.51 to 2.54 Å", "replaces_atom": 131, "counts_as_the_interface": false, "energy_eV": {"r2SCAN": 0.37}}, {"relaxed_in": "r2SCAN", "place": "the interior of CoSi₂", "sort": "in place of Si", "height_over_the_boundary_A": 9.5, "neighbours": "4 Co at 2.41 Å and 2 Si at 2.58 to 2.60 Å", "replaces_atom": 135, "counts_as_the_interface": false, "energy_eV": {"r2SCAN": 0.6, "HSE06": 0.55}}], "change_in_an_electrons_potential_energy": {"about": "In r²SCAN, with the dopant on that lowest site: the median over the other atoms in slices of 4 Å, against the deep atoms of Si₀.₅Ge₀.₅.", "height_over_the_boundary_A": [-29, -25, -22, -19, -14, -10, -6, -2, 2, 6, 10, 13], "eV": [0.0, 0.0, 0.0, 0.0, 0.0, 0.0, 0.0, 0.0, -0.04, -0.09, -0.11, -0.11]}, "structures": {"about": "Cartesian positions in Å, both relaxed in r²SCAN. The doped one has the lowest site at the interface, and began from PET-MAD's relaxed structure. Atoms count from 1.", "cell": [[5.5488, 5.5488, 0.0], [-5.5488, 5.5488, 0.0], [0.0, 0.0, 58.5218]], "boundary_z": 37.38, "held_atoms": [1, 2, 3, 5, 17, 18, 19, 21, 33, 34, 35, 36, 37, 38, 39, 40, 140, 141, 142, 148, 149, 150, 156, 157, 158, 164, 165, 166], "clean": ["Si -1.168 4.295 7.867", "Ge 1.553 7.168 7.828", "Si -0.082 8.240 9.183", "Si -1.411 6.861 10.554", "Ge -2.792 5.506 9.125", "Ge 1.311 9.671 10.528", "Si 5.502 5.513 11.938", "Si -1.378 9.678 13.321", "Ge -2.764 8.304 11.919", "Ge 1.336 1.368 13.312", "Si -0.050 2.745 14.710", "Si 4.167 6.909 16.096", "Ge 2.784 5.526 14.701", "Ge 1.335 4.140 16.093", "Si -0.050 5.525 17.485", "Ge 2.783 8.302 17.483", "Si -1.167 9.845 7.867", "Ge 1.554 1.619 7.828", "Si -0.081 2.692 9.183", "Si 4.139 6.861 10.554", "Ge 2.757 5.506 9.125", "Ge 1.312 4.122 10.528", "Si -0.046 5.514 11.938", "Si -1.378 4.130 13.321", "Ge 2.785 8.304 11.919", "Ge 1.336 6.917 13.312", "Si -0.050 8.294 14.710", "Si -1.382 6.909 16.096", "Ge -2.765 5.526 14.701", "Ge 1.335 9.689 16.093", "Si 5.499 5.525 17.485", "Ge -2.765 8.302 17.483", "H -0.083 5.286 7.658", "H -1.570 3.881 6.498", "H 1.099 6.715 6.441", "H 2.569 8.284 7.572", "H -1.569 9.432 6.498", "H -0.082 10.836 7.658", "H 2.572 2.734 7.573", "H 1.099 1.168 6.441", "Si -1.381 4.140 18.874", "Ge 1.334 6.916 18.873", "Si -0.050 8.304 20.263", "Si -1.382 6.918 21.651", "Ge -2.766 5.530 20.262", "Ge 1.334 9.693 21.653", "Si 5.498 5.534 23.042", "Si -1.382 9.697 24.431", "Ge -2.765 8.307 23.041", "Ge 1.333 1.373 24.431", "Si -0.049 2.764 25.820", "Si 4.166 6.925 27.204", "Ge 2.780 5.534 25.820", "Ge 1.334 4.151 27.216", "Si -0.056 5.545 28.598", "Ge -2.761 2.760 28.600", "Si -1.381 9.689 18.874", "Ge 1.334 1.367 18.873", "Si -0.050 2.755 20.263", "Si 4.167 6.918 21.652", "Ge 2.783 5.530 20.262", "Ge 1.334 4.145 21.653", "Si -0.051 5.534 23.042", "Si -1.382 4.148 24.431", "Ge 2.784 8.307 23.041", "Ge 1.333 6.922 24.431", "Si -0.049 8.313 25.820", "Si -1.383 6.925 27.204", "Ge -2.768 5.534 25.820", "Ge 1.334 9.699 27.216", "Si 5.493 5.545 28.598", "Ge -2.761 8.309 28.600", "Si -1.382 4.156 29.988", "Ge 1.332 6.929 29.989", "Si -0.039 8.332 31.377", "Si -1.385 6.933 32.724", "Ge -2.782 5.529 31.378", "Ge 1.334 9.704 32.811", "Si 5.463 5.586 34.149", "Si 4.172 4.173 35.545", "Ge -2.724 8.289 34.161", "Ge 1.326 1.393 35.547", "Si 0.040 2.882 36.912", "Ge 2.626 5.392 36.900", "Si -3.279 5.077 39.275", "Si 5.376 5.679 39.401", "Co 1.346 6.929 40.480", "Si 2.763 8.290 41.833", "Si -0.056 8.303 41.805", "Co 1.348 4.157 43.040", "Si 2.729 5.538 44.360", "Si -0.033 5.538 44.366", "Si 0.428 8.790 39.238", "Si -2.690 8.188 39.405", "Co -1.428 4.158 40.479", "Si -0.069 5.572 41.832", "Si -2.796 5.562 41.812", "Co 4.122 6.932 43.100", "Si -0.033 2.777 44.358", "Si 2.729 8.325 44.367", "Si -1.434 6.941 37.823", "Si -1.382 9.705 29.988", "Ge 1.332 1.381 29.989", "Si -0.039 2.783 31.377", "Si -1.385 1.384 32.724", "Ge 2.767 5.529 31.377", "Ge 1.334 4.155 32.811", "Si -0.085 5.586 34.149", "Si -1.376 4.173 35.545", "Ge -2.724 2.740 34.161", "Ge 1.327 6.942 35.547", "Si 0.040 8.430 36.912", "Ge -2.923 5.392 36.900", "Si 2.270 5.076 39.275", "Si -0.173 5.679 39.401", "Co 1.346 1.380 40.480", "Si -2.786 8.290 41.833", "Si -0.056 2.754 41.805", "Co 1.348 9.706 43.040", "Si -2.820 5.538 44.360", "Si 5.515 5.538 44.366", "Si 0.428 3.241 39.238", "Si 2.859 8.188 39.405", "Co 4.121 4.158 40.479", "Si 5.480 5.572 41.832", "Si 2.753 5.562 41.812", "Co -1.427 6.932 43.100", "Si -0.033 8.325 44.358", "Si 2.729 2.776 44.367", "Si 4.115 6.941 37.823", "Co -1.427 4.157 45.639", "Co 1.348 1.383 45.639", "Co 1.348 6.932 45.639", "Co 4.122 4.157 45.639", "Si -0.037 5.542 46.917", "Si -2.815 5.543 46.927", "Co 4.122 6.932 48.193", "Si -0.040 2.770 49.479", "Si 2.735 8.318 49.486", "Co 4.122 4.157 50.751", "Si 5.509 5.544 52.022", "Si 2.734 5.544 52.022", "Si 2.732 2.773 46.917", "Si -0.038 2.771 46.927", "Co 1.347 9.706 48.196", "Si -2.814 5.545 49.479", "Si 5.508 5.545 49.486", "Co 1.347 6.932 50.751", "Si 2.735 8.318 52.022", "Si -0.041 8.318 52.022", "Si 2.732 8.321 46.917", "Si -0.038 8.320 46.927", "Co 1.347 4.157 48.196", "Si 2.735 5.545 49.479", "Si -0.041 5.545 49.486", "Co 1.347 1.383 50.751", "Si 2.735 2.769 52.022", "Si -0.041 2.770 52.022", "Si 5.511 5.542 46.917", "Si 2.733 5.543 46.927", "Co -1.427 6.932 48.193", "Si -0.040 8.319 49.479", "Si 2.735 2.769 49.486", "Co -1.427 4.157 50.751", "Si -0.040 5.544 52.022", "Si -2.815 5.544 52.022"], "doped": ["Si -1.168 4.295 7.827", "Ge 1.553 7.168 7.787", "Si -0.082 8.240 9.142", "Si -1.410 6.860 10.512", "Ge -2.792 5.506 9.084", "Ge 1.312 9.670 10.486", "Si 5.504 5.514 11.894", "Si -1.377 9.679 13.277", "Ge -2.762 8.305 11.875", "Ge 1.338 1.369 13.267", "Si -0.047 2.746 14.664", "Si 4.170 6.910 16.050", "Ge 2.786 5.527 14.656", "Ge 1.338 4.141 16.046", "Si -0.046 5.527 17.438", "Ge 2.787 8.304 17.435", "Si -1.167 9.845 7.827", "Ge 1.554 1.619 7.787", "Si -0.081 2.692 9.142", "Si 4.139 6.861 10.512", "Ge 2.757 5.507 9.084", "Ge 1.312 4.122 10.486", "Si -0.045 5.514 11.894", "Si -1.377 4.130 13.277", "Ge 2.787 8.305 11.875", "Ge 1.338 6.918 13.267", "Si -0.047 8.295 14.664", "Si -1.379 6.910 16.050", "Ge -2.763 5.527 14.655", "Ge 1.338 9.690 16.046", "Si 5.503 5.527 17.438", "Ge -2.762 8.303 17.435", "H -0.083 5.286 7.617", "H -1.570 3.881 6.458", "H 1.099 6.715 6.400", "H 2.569 8.284 7.532", "H -1.569 9.432 6.458", "H -0.082 10.836 7.618", "H 2.572 2.734 7.532", "H 1.099 1.168 6.401", "Si -1.377 4.142 18.826", "Ge 1.338 6.918 18.824", "Si -0.045 8.306 20.214", "Si -1.376 6.921 21.601", "Ge -2.761 5.532 20.213", "Ge 1.339 9.696 21.603", "Si 5.504 5.537 22.991", "Si -1.376 9.700 24.380", "Ge -2.759 8.311 22.990", "Ge 1.340 1.378 24.378", "Si -0.041 2.769 25.768", "Si 4.175 6.932 27.152", "Ge 2.788 5.540 25.769", "Ge 1.341 4.156 27.165", "Si -0.049 5.551 28.546", "Ge -2.753 2.770 28.544", "Si -1.377 9.690 18.825", "Ge 1.338 1.369 18.824", "Si -0.045 2.757 20.214", "Si 4.172 6.920 21.601", "Ge 2.788 5.533 20.212", "Ge 1.340 4.148 21.601", "Si -0.044 5.537 22.990", "Si -1.375 4.151 24.378", "Ge 2.790 8.310 22.990", "Ge 1.340 6.926 24.380", "Si -0.041 8.317 25.768", "Si -1.376 6.929 27.150", "Ge -2.760 5.540 25.764", "Ge 1.343 9.707 27.158", "Si 5.505 5.551 28.542", "Ge -2.753 8.313 28.546", "Si -1.376 4.162 29.938", "Ge 1.339 6.940 29.929", "Si -0.030 8.339 31.325", "Si -1.375 6.942 32.675", "Ge -2.775 5.535 31.331", "Ge 1.340 9.708 32.765", "Si 5.468 5.596 34.100", "Si 4.177 4.180 35.505", "Ge -2.717 8.315 34.096", "Ge 1.336 1.420 35.473", "Si 0.030 2.871 36.871", "Ge 2.627 5.393 36.864", "Ga -3.278 5.080 39.178", "Si 5.378 5.674 39.386", "Co 1.335 6.914 40.464", "Si 2.760 8.279 41.816", "Si -0.058 8.301 41.781", "Co 1.350 4.160 43.059", "Si 2.728 5.537 44.361", "Si -0.042 5.542 44.363", "Si 0.374 8.738 39.209", "Si -2.709 8.177 39.382", "Co -1.387 4.126 40.510", "Si -0.067 5.564 41.823", "Si -2.801 5.557 41.774", "Co 4.112 6.922 43.104", "Si -0.041 2.770 44.354", "Si 2.720 8.323 44.360", "Si -1.478 6.893 37.777", "Si -1.370 9.709 29.928", "Ge 1.340 1.385 29.938", "Si -0.033 2.787 31.326", "Si -1.383 1.383 32.668", "Ge 2.779 5.538 31.305", "Ge 1.352 4.171 32.737", "Si -0.058 5.591 34.084", "Si -1.349 4.181 35.471", "Ge -2.713 2.742 34.110", "Ge 1.333 6.947 35.507", "Si 0.005 8.397 36.876", "Ge -2.953 5.357 36.766", "Si 2.264 5.068 39.239", "Si -0.182 5.659 39.378", "Co 1.313 1.423 40.511", "Si -2.794 8.292 41.824", "Si -0.056 2.757 41.813", "Co 1.342 9.701 43.030", "Si -2.822 5.537 44.342", "Si 5.513 5.530 44.360", "Si 0.419 3.231 39.208", "Si 2.854 8.190 39.390", "Co 4.106 4.146 40.464", "Si 5.468 5.569 41.816", "Si 2.742 5.551 41.798", "Co -1.427 6.932 43.088", "Si -0.036 8.323 44.349", "Si 2.732 2.768 44.364", "Si 4.111 6.936 37.814", "Co -1.434 4.155 45.632", "Co 1.345 1.377 45.632", "Co 1.343 6.930 45.638", "Co 4.120 4.153 45.639", "Si -0.044 5.539 46.916", "Si -2.815 5.544 46.922", "Co 4.121 6.931 48.193", "Si -0.041 2.769 49.479", "Si 2.734 8.319 49.482", "Co 4.122 4.157 50.751", "Si 5.509 5.544 52.022", "Si 2.734 5.544 52.022", "Si 2.729 2.766 46.916", "Si -0.041 2.769 46.923", "Co 1.347 9.706 48.195", "Si -2.815 5.544 49.479", "Si 5.509 5.544 49.482", "Co 1.347 6.932 50.751", "Si 2.735 8.318 52.022", "Si -0.041 8.318 52.022", "Si 2.729 8.320 46.916", "Si -0.039 8.319 46.926", "Co 1.345 4.155 48.193", "Si 2.733 5.543 49.480", "Si -0.042 5.546 49.482", "Co 1.347 1.383 50.751", "Si 2.735 2.769 52.022", "Si -0.041 2.770 52.022", "Si 5.510 5.539 46.916", "Si 2.732 5.542 46.927", "Co -1.428 6.931 48.193", "Si -0.040 8.318 49.479", "Si 2.736 2.768 49.482", "Co -1.427 4.157 50.751", "Si -0.040 5.544 52.022", "Si -2.815 5.544 52.022"]}, "notes_on_the_results": {"warnings": ["On some of the other sites r²SCAN's Fermi level reaches a band edge, which limits their shifts.", "Inside CoSi₂, r²SCAN puts Ga 0.23 eV lower in place of Co, so the main value from there isn't counted from its lowest site."]}, "run_times": ["r²SCAN relaxation in our DFT code, 24 runs (166 to 167 atoms): 219 to 613 s each on 16 vCPUs (AMD EPYC).", "search of the dopant's sites with the learned potential PET-MAD (166 atoms): 554 s on 16 vCPUs (AMD EPYC).", "r²SCAN single point in our DFT code, 31 runs (2 to 166 atoms): 5 to 519 s each on 16 vCPUs (AMD EPYC).", "HSE06 single point in our DFT code, 12 runs (166 atoms): 168 to 471 s each on 32 vCPUs (AMD EPYC).", "r²SCAN relaxation in our DFT code, 5 runs (332 atoms): 211 to 486 s each on 32 vCPUs (AMD EPYC).", "r²SCAN single point in our DFT code, 4 runs (332 atoms): 198 to 522 s each on 32 vCPUs (AMD EPYC).", "r²SCAN band edges of a bulk crystal in our DFT code, 2 runs (4 atoms): 8 to 9 s each on 16 vCPUs (AMD EPYC).", "HSE06 band edges of a bulk crystal in our DFT code (4 atoms): 20 s on 16 vCPUs (AMD EPYC)."]}